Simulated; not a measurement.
{"step": "Si2H6* → 2 SiH3*", "covered_by": "acac*, 4 in the cell, or 2.6 a nm²", "abbreviations": {"acac": "acetylacetonate, C5H7O2"}, "face": "CoSi(100)", "about": "Part of a network of reactions for the thermal atomic layer deposition of CoSi on itself. The slab was cut from the crystal at rev-vdW-DF2's lattice (a = 4.419 Å), and is 7.5 Å thick, with its lowest 50% of atoms held and Co and Si outermost. In rev-vdW-DF2 it had the lowest surface energy, by only 1 to 3%, of 29 endings of 6 low-index faces that aren't polar, each in its smallest cell, at chemical potentials midway between those of the film's equilibria with its two neighbouring solids. In rev-vdW-DF2's tests of this slab with Cl, CO and an adatom, a finer k-mesh than the energies' moved an energy of adsorption by up to 0.008 eV (0.5%), a wider cell (where the site was the same) by 0.005 eV (0.3%), and more held layers by 0.01 eV (0.7%), where the percentages are of those energies' mean size. The clean slab has no moment in rev-vdW-DF2, but r²SCAN+rVV10 has a magnetic state that is 20 meV an atom lower, which isn't used.", "method": "Plane-wave PAW DFT in our DFT code. rev-vdW-DF2 made the structures and vibrations, from starts that learned potentials proposed, and r²SCAN+rVV10, optB88-vdW and RPBE are single points on those structures. optB88-vdW is close kin to rev-vdW-DF2, so their agreement shows little. RPBE has no dispersion, so it binds large fragments too weakly, to the slab and to each other. A star marks what is adsorbed. Energies are electronic, with no zero-point energy unless they say so. PET-MAD ran with D3 dispersion. The slab is Co64Si64, with its lowest 64 atoms held, in a cell of 1.56 nm² by 27.5 Å, with a dipole correction. Its k-mesh is 2×2 shifted for structures and 2×2 shifted for energies, which are extrapolated from a Gaussian smearing of 0.2 eV. Each energy had a search for lower electronic states. rev-vdW-DF2's also tested for a magnet, and the other methods have spin only where it found one. In a bond or a structure the slab's atoms are marked (s) and the layer's (l), and z is from the slab's highest atom under the layer alone. Atoms count as bonded within 1.22 times the sum of their covalent radii plus 0.1 Å, and hollows of different stacking aren't told apart. Wavenumbers are with the slab held still, so by the reduced mass the stretch of a bond to one of its atoms is too low, by up to about half where that atom is much the lighter. The layer is held still too, so the stretch of a heavy atom's bond to one of its light atoms can be several times too low. The layer's copies are spectators, and whatever the equation names is added to them. Every structure has that same count, which stay whole on the slab but are arranged anew, and its energy is taken against the layer alone, as its own search arranged it, which needn't be the lowest way. What is added can squeeze the spectators into the rest of a small cell, which can cost more than on a wide face at this coverage. Only a metal atom that is added, bare or in a complex, may bond to spectators, and not if one of its ligands is their like. Any other bond to one counts as another species, and so as another step. Whether such a layer would form, or last at a process's temperature, isn't tested here. Each reactant and product is at its lowest found, in a cell of its own with the whole layer. But Si2H6* was sought by landing the free molecule, so a lower form may lie behind a barrier. A path may pass through such a form, and the values still count from the given one.", "the_layer_alone_in_rev-vdW-DF2": {"copies_by_their_bonds": {"C to 1 Co (×3); O to 1 Si (×2)": 1, "C to 1 Co (×2); O to 1 Si (×2)": 1, "C to 1 Co; C to 1 Co and 1 Si; O to 1 Si (×2)": 1, "O to 1 Co; O to 1 Si": 1}}, "search": "The learned potential PET-MAD began 18 scans and 40 guesses with the bonds half made, tried tops in 80 further arrangements of the spectators, and refined the lowest. DFT tried 2 of its lowest paths, and a lower one may exist. Moves between sites, of the spectators too, are taken to be faster than the step.", "known_errors": ["Against 15 barriers of small molecules on Ru, Rh, Ir and NiAl, derived from measurements (three are those of functionals that match molecular beams, one of them RPBE), the mean absolute error was 0.41 eV (46% of the mean size) in rev-vdW-DF2, 0.50 (55%) in r²SCAN+rVV10, 0.35 (39%) in optB88-vdW and 0.16 (18%) in RPBE. On average rev-vdW-DF2 put the 7 from the gas 0.56 eV (77%) too low, the 5 splittings on the surface 0.29 eV (31%) too low and the 3 recombinations 0.28 eV (22%) too high. In rev-vdW-DF2, 29 differences between them of over 0.2 eV (0.87 on average) were 58% off, and 86% had the right sign. So rev-vdW-DF2 missed our pass mark (0.2 eV and 25%, with differences under 50% off and 85% right in sign). RPBE met it. Trends between faces are barely tested. No measured case had a halogen, a precursor or a large ligand, or was on Mo or a silicide.", "That check is of clean faces. Among spectators only two values were checked, water's binding among O on Ru and CO's barrier to burning among O on Rh (with 0.44 of a layer, against the measured 0.5), and the mean absolute error was 0.18 eV (20% of the mean size) in rev-vdW-DF2, 0.33 (37%) in r²SCAN+rVV10, 0.18 (21%) in optB88-vdW and 0.27 (30%) in RPBE. These are too few for a pass.", "A lower arrangement may exist. A fragment that is no step's reactant has seldom had such a start.", "Of 161 random states and tops on covered faces, a search twice as long from another seed found one lower by over 0.1 eV for 29 (18%), by 1.12 eV at most, and only a higher one for 25. It found one for 1 of the 2 that had none.", "In 14 random cases with no spin in the narrower cells, VASP's r²SCAN+rVV10 gave the saddles' heights over their two ends within 0.008 eV of this program's on average (1.0% of their mean size), and 0.04 eV at worst."], "outcome": "The top is a saddle that was converged on DFT's forces, with a negative curvature along its mode. DFT relaxations from its two sides gave the structures before and after it. Those could stop at 0.05 eV/Å, so either may be a shelf and no true minimum.", "top_above_the_reactants_eV": {"covered": {"rev-vdW-DF2": 1.26, "r²SCAN+rVV10": 1.24, "optB88-vdW": 1.17, "RPBE": 0.71, "range": "0.55 eV, 50% of their mean size (0.09 eV without RPBE)"}, "clean": {"rev-vdW-DF2": 0.52, "r²SCAN+rVV10": 0.61, "optB88-vdW": 0.49, "RPBE": 0.61}}, "top_above_the_free_molecule_eV": {"covered": {"rev-vdW-DF2": 0.66, "r²SCAN+rVV10": 0.54, "optB88-vdW": 0.56, "RPBE": 0.93, "range": "0.39 eV, 58% of their mean size (0.12 eV without RPBE)", "signs": "agree"}, "clean": {"rev-vdW-DF2": -1.74, "r²SCAN+rVV10": -2.06, "optB88-vdW": -1.56, "RPBE": -0.72}}, "top_above_the_products_eV": {"covered": {"rev-vdW-DF2": 1.47, "r²SCAN+rVV10": 1.57, "optB88-vdW": 1.19, "RPBE": 0.61, "range": "0.96 eV, 79% of their mean size (0.38 eV without RPBE)"}, "clean": {"rev-vdW-DF2": 0.78, "r²SCAN+rVV10": 0.96, "optB88-vdW": 0.62, "RPBE": 0.71}}, "reaction_energy_eV": {"covered": {"rev-vdW-DF2": -0.21, "r²SCAN+rVV10": -0.33, "optB88-vdW": -0.02, "RPBE": 0.1, "range": "0.43 eV, 261% of their mean size (0.31 eV without RPBE)", "signs": "differ, but only by RPBE's"}, "clean": {"rev-vdW-DF2": -0.26, "r²SCAN+rVV10": -0.35, "optB88-vdW": -0.13, "RPBE": -0.09}}, "rise_of_the_top_from_the_clean_face_eV": {"rev-vdW-DF2": 2.4, "r²SCAN+rVV10": 2.6, "optB88-vdW": 2.12, "RPBE": 1.65, "range": "0.95 eV, 43% of their mean size (0.48 eV without RPBE)", "signs": "agree"}, "entrance": "PET-MAD pressed the molecule through the layer onto the slab and lifted it off in several ways, and DFT relaxed only the highest point of the lowest one or two, with the height of its centre held and springs that keep its bonds from stretching far, which can raise it. A point whose layer then moved by over 0.8 Å is passed over, so the easiest way in may be lower. It lay 6.4 Å from the slab, and at -0.10 eV against the free molecule in rev-vdW-DF2. So no clear barrier over the gas was seen, but the potential may hide one further in. The layer moved by up to 0.6 Å in that relaxation, so a point further in may lie higher.", "rates": {"about": "By transition-state theory, at kT/h over the highest in free energy of the top and the two sides, with no tunnelling, diffusion or count of equivalent paths. Where two fragments meet, a constant is per site, and is to be multiplied by both coverages. The adsorbate's atoms vibrate harmonically on a rigid slab, with imaginary modes and those under 50 cm⁻¹ raised to that, which understates the entropy of what is loosely bound. They leave out the layer's own vibrations and the entropy of its arrangements.", "°C": [200, 300, 400], "forward": {"rev-vdW-DF2_zero_point_change_to_the_top_eV": 0.02, "rev-vdW-DF2_prefactor_over_the_top_at_300_°C_per_s": "7.7e+12", "log10_rate_constant_per_s": {"rev-vdW-DF2": [-0.8, 1.6, 3.3], "r²SCAN+rVV10": [-0.6, 1.8, 3.5], "optB88-vdW": [0.1, 2.3, 3.9], "RPBE": [5.0, 6.4, 7.4], "range": [5.8, 4.8, 4.1], "range_without_RPBE": [0.9, 0.7, 0.6]}}, "backward": {"rev-vdW-DF2_zero_point_change_to_the_top_eV": -0.04, "rev-vdW-DF2_prefactor_over_the_top_at_300_°C_per_s": "1.1e+13", "log10_rate_constant_per_s": {"rev-vdW-DF2": [-2.2, 0.5, 2.4], "r²SCAN+rVV10": [-3.3, -0.4, 1.6], "optB88-vdW": [0.7, 2.9, 4.5], "RPBE": [6.9, 8.0, 8.8], "range": [10.2, 8.4, 7.2], "range_without_RPBE": [4.0, 3.3, 2.9]}}, "from_the_gas": {"about": "Of an ideal gas that is trapped at every collision, and then either leaves or takes this step, on 15 sites a nm². It assumes a free way to where the path begins, which may be a ready hole in the layer, so the real chance may be orders of magnitude lower.", "collisions_per_site_and_s_at_10_Pa": [10000.0, 9300.0, 8600.0], "log10_chance_per_collision_if_the_way_in_is_free": {"rev-vdW-DF2": [-12.5, -11.2, -10.2], "r²SCAN+rVV10": [-11.2, -10.1, -9.3], "optB88-vdW": [-11.4, -10.3, -9.4], "RPBE": [-15.4, -13.6, -12.3], "range": [4.2, 3.5, 3.0], "range_without_RPBE": [1.3, 1.1, 0.9]}}}, "in_rev-vdW-DF2": {"apart": {"Si2H6*": "Si to 1 Co and 1 Si; H to 1 Si; H to 1 Co (×2); Si to 1 Co", "SiH3*": "Si to 2 Co and 2 Si; H to 1 Co"}, "along_the_path": {"before": {"eV_against_the_top_on_the_structures_mesh": -0.38, "parting_Si1–Si5_Å": 2.61, "bonded": "Si to 1 Co and 1 Si (×2); H to 1 Co (×2)"}, "top": {"eV_against_the_top_on_the_structures_mesh": 0.0, "parting_Si1–Si5_Å": 3.4, "bonded": "Si to 1 Co and 1 Si (×2); H to 1 Co (×2)"}, "after": {"eV_against_the_top_on_the_structures_mesh": -0.64, "parting_Si1–Si5_Å": 4.55, "bonded": "Si to 1 Co and 1 Si (×2); H to 1 Co (×2)"}}, "at_the_top": {"bonds_to_the_slab_Å": {"Si1–Co(s)": [2.15], "Si1–Si(s)": [2.87], "H4–Co(s)": [1.61], "Si5–Co(s)": [2.29], "Si5–Si(s)": [2.34], "H6–Co(s)": [1.57]}, "own_bonds_Å": {"Si1–H2": 1.51, "Si1–H3": 1.5, "Si1–H4": 1.66, "Si5–H6": 1.67, "Si5–H7": 1.5, "Si5–H8": 1.5}, "bader_charge_e": 0.12, "bader_charges_e": {"Si1": 1.9, "H2": -0.66, "H3": -0.66, "H4": -0.46, "Si5": 1.73, "H6": -0.44, "H7": -0.65, "H8": -0.65}, "work_function_eV": {"the_layer_alone": 3.63, "with_it": 3.38}, "wavenumbers_cm-1": "97i 101 128 205 299 316 344 397 465 479 539 621 627 689 899 971 1128 1198 1619 1665 2062 2105 2117 2124", "to_the_nearest_spectators_Å": ["H4–H(l) 2.00", "H6–O(l) 2.27", "Si1–H(l) 2.69"], "structure_Å": "Si1 0.00 0.00 1.93; H2 0.19 -1.36 2.55; H3 -0.29 0.87 3.11; H4 1.38 0.70 1.33; Si5 -2.12 2.65 1.87; H6 -2.61 4.17 1.35; H7 -0.93 3.08 2.67; H8 -3.20 2.22 2.81; Si(s) -1.58 1.39 -0.03; Co(s) 0.66 0.41 -0.08; Co(s) -2.59 3.66 -0.14; H(l) 1.77 2.22 2.56; O(l) -2.68 5.77 2.95; H(l) -1.84 -1.59 3.07"}}, "notes": ["Some of the clean face's values are from a cell of another width.", "In RPBE the reactant lies above the free molecule at this structure, so barriers and rates from that state mean little there."], "doubts": ["Some of these results are doubtful; see the notes after them."], "notes_on_the_results": {"doubts": ["Si2H6*, with the layer, moves an atom of the slab by about 0.89 Å, so it doesn't simply lie on the face as that was cut.", "On PET-MAD 20 of 56 starts of Si2H6* broke up, so it may split where it reaches the slab, as most of those starts put it in a ready hole in the layer. Its state is only the lowest that stayed whole.", "In rev-vdW-DF2 1 of 3 starts of Si2H6* on the clean face didn't stay as they were. The lowest of those became SiH3SiH2* + H*, 0.05 eV above the given state, which may be short-lived.", "On PET-MAD 16 of 40 starts of Si2H6* on the clean face broke up, so it may split as it lands. Its state is only the lowest that stayed whole."]}, "run_times": ["a search for a fragment's layers with the learned potential PET-MAD (268 atoms): 9,609 s on 16 vCPUs (AMD EPYC).", "anneals by molecular dynamics, and relaxations with a learned potential, and not DFT (184 atoms): 136 s on one shared H100.", "relaxations with a learned potential, and not DFT (184 atoms): 2 s on one shared H100.", "rev-vdW-DF2 relaxation of a slab in our DFT code, 4 runs (184 atoms): 421 to 984 s each on 16 vCPUs (AMD EPYC).", "rev-vdW-DF2 single point on a slab in our DFT code, with a search for lower electronic states, 3 runs (184 to 192 atoms): 101 to 2,833 s each on 16 vCPUs (AMD EPYC, Intel Xeon).", "a search for a fragment's poses with the learned potential PET-MAD (136 atoms): 817 s on 16 vCPUs (AMD EPYC).", "a search for a step's saddles with the learned potential PET-MAD, 2 runs (136 to 192 atoms): 1,512 to 5,969 s each on 16 vCPUs (AMD EPYC, Intel Xeon).", "a search for a fragment's poses among spectators with the learned potential PET-MAD (192 atoms): 5,891 s on 16 vCPUs (Intel Xeon).", "rev-vdW-DF2 search for a saddle and its ends in our DFT code, with the learned potential PET-MAD choosing the steps (192 atoms): 6,673 s on 16 vCPUs (Intel Xeon).", "r²SCAN+rVV10 single point on a slab in our DFT code, with a search for lower electronic states, 2 runs (184 to 192 atoms): 281 to 383 s each on 16 vCPUs (AMD EPYC).", "optB88-vdW single point on a slab in our DFT code, with a search for lower electronic states, 2 runs (184 to 192 atoms): 85 to 100 s each on 16 vCPUs (AMD EPYC).", "RPBE single point on a slab in our DFT code, with a search for lower electronic states, 2 runs (184 to 192 atoms): 47 to 63 s each on 16 vCPUs (AMD EPYC).", "rev-vdW-DF2 force constants of an adsorbate by finite differences in our DFT code, 2 runs (192 atoms): 683 to 1,015 s each on 16 vCPUs (AMD EPYC, Intel Xeon)."]}